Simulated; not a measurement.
{"formula": "CoIrGe", "space_group": "Pnma", "property": "orbital make-up of the electronic states", "method": {"name": "r²SCAN, with Löwdin's projections of the states", "program": "our DFT code", "known_error": "In our tests on 61 crystals, our DFT code and VASP agreed within 0.05 eV on a centre and 1 point on a share nine times in ten, but another choice of orbitals often changes a share by 10 to 60% of itself, and typically moves a centre by 0.1 eV, or by 0.3 for an early metal's d and 0.7 for a metal's p."}, "notes": ["Our DFT code projects the states on free atoms' orbitals, made orthogonal by Löwdin's method, and our own script averages over energy, so counts and shares are approximate.", "A shell's centre is the mean energy of the middle 80% of its filled states, over all its element's atoms, and its marks are the means around their 10% and 90% points. Its count includes its share of the bonds, so a formally empty shell has one too.", "Energies are from the Fermi level, and states are counted down to −12 eV, or −17 for Ge 4s and Ge 4p. A shell may have gaps between its marks, so its centre is a mean and needn't be a level. Weight in a distant band can pull a mark far out, and the centre too.", "Densities of states are of both spins, and are converged to about 5%, except beside narrow peaks and in dips. Those at the Fermi level are averaged over about 0.1 eV, so beside a steep edge they take in its tail.", "The rest of the states lies in shells that aren't named, such as most elements' outer s, or in no orbital, as between the atoms. Most metals' empty p shells aren't projected on, so their neighbours' counts and shares take in part of that weight.", "These states are calculated without spin–orbit coupling, which would split Ir 5d.", "The remaining notes are on the crystal's structure and ground state.", "r²SCAN puts the magnetic metals Cr, Fe and Co too low in energy beside many of their compounds, so one that has been made can seem unstable, most of all where that element is among its competing phases.", "r²SCAN can give a metal moments that are too large, or that the real one lacks, and can choose the wrong order."], "caution": "The crystal's structure or ground state is in some doubt; see the notes after the results.", "values": {"filled_shells": {"Co 3d": {"electrons_per_atom": 7.8, "centre_eV": -2.13, "lower_mark_eV": -4.4, "upper_mark_eV": -0.6}, "Ir 5d": {"electrons_per_atom": 8.1, "centre_eV": -3.34, "lower_mark_eV": -6.2, "upper_mark_eV": -1.0}, "Ge 4s": {"electrons_per_atom": 1.4, "centre_eV": -10.23, "lower_mark_eV": -12.1, "upper_mark_eV": -4.7}, "Ge 4p": {"electrons_per_atom": 2.9, "centre_eV": -5.06, "lower_mark_eV": -7.9, "upper_mark_eV": -1.6}}, "states_at_the_fermi_level_per_eV_per_atom": 0.49, "mean_states_per_eV_per_atom_in_ranges_from_the_fermi_level": {"−1.5 to 0 eV": 1.08, "−0.3 to 0 eV": 0.6, "0 to 0.3 eV": 0.39, "0 to 1.5 eV": 0.49}, "shares_at_the_fermi_level_percent": {"Co 3d": 52, "Ir 5d": 26, "Ge 4p": 12, "Ge 4s": 2, "the rest": 9}, "states_at_the_fermi_level_per_eV_per_atom_of_its_element": {"Co 3d": 0.77, "Ir 5d": 0.38, "Ge 4s": 0.027, "Ge 4p": 0.17}}, "structure": {"cell": {"a": 5.148, "b": 3.987, "c": 7.68}, "sites": [["Co", "4c", 0.0352, 0.25, 0.2268], ["Ir", "4c", 0.1865, 0.25, 0.5589], ["Ge", "4c", 0.1877, 0.25, 0.8876]], "relaxed_in": "r²SCAN", "starting_structure": "a calculated one from the Alexandria database"}, "ground_state": {"method": "r²SCAN", "program": "our DFT code", "energy_above_hull_meV_per_atom": 119, "magnetic_order": "ferromagnetic", "kind_of_order_is_decided_in_this_method": false}, "notes_on_the_results": {"notes": ["Within 1.5 eV of the Fermi level the density of states, per eV and atom and averaged over about 0.1 eV, is highest (1.57) at −1.40 eV. Within 1.5 eV of the Fermi level it is lowest (0.33) at +0.30 eV.", "The remaining notes are on the crystal's structure and ground state.", "The magnetic order is undecided, since the lowest states are too close to rank with confidence."]}, "run_times": {"this_property": ["Our DFT code, r²SCAN single point with density of states (12 atoms, 315 k-points, 1,989-point k-mesh for the density of states, spin-polarised): 1.9 min on 16 vCPUs (Intel Xeon)."]}}